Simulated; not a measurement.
{"formula": "C4H6O3S2", "space_group": "P2_1/c", "property": "relaxed structure and formation energy", "method": {"name": "r²SCAN+rVV10", "program": "dft", "known_error": "On molecular and organic crystals with hydrogen in our tests, none with a Hubbard U, it put 14 formation energies 0.1 eV per atom below their measured enthalpies, and made volumes 5% too small, on average. Its competing phases and elements may have used any of our builds. Put on one zero, their energies agreed within 0.13 meV per atom in nine of ten, but about one magnetic run in fifty ended in another state."}, "notes": ["The hull is built from a list of measured and predicted phases of these elements, in the same method. Most of those were relaxed by a learned potential and then loosely by DFT, which in a few left the potential's cell as it was.", "The formation energy leaves out zero-point energy, which matters with so much hydrogen.", "The cohesive energy is relative to free atoms, and not to free molecules.", "An organic compound can lie far above the hull and still keep, since its bonds change only over high barriers.", "The groups are judged by their atoms' distances, and leave out bonds to metals.", "A label such as C1 counts that element's sites, in the structure's order.", "The formation energy is relative to graphite, H₂ molecules, O₂ molecules and orthorhombic S₈.", "Our list of phases has no other structure of this formula, so none was compared.", "In a crystal of molecules, the gap in r²SCAN+rVV10 was typically 35 to 45% narrower than by G₀W₀ in our tests."], "structure": {"cell": {"a": 6.947, "b": 10.56, "c": 8.982, "beta": 93.19}, "sites": [["C", "4e", 0.0452, 0.2305, 0.1183], ["C", "4e", 0.2482, 0.6652, 0.7303], ["C", "4e", 0.2958, 0.1341, 0.9889], ["C", "4e", 0.3546, 0.5932, 0.8545], ["H", "4e", 0.133, 0.6053, 0.6815], ["H", "4e", 0.2817, 0.2044, 0.9002], ["H", "4e", 0.3185, 0.0402, 0.9433], ["H", "4e", 0.3465, 0.686, 0.6424], ["H", "4e", 0.412, 0.1604, 0.0694], ["H", "4e", 0.4931, 0.06, 0.3943], ["O", "4e", 0.1176, 0.3752, 0.5628], ["O", "4e", 0.3813, 0.6337, 0.9818], ["O", "4e", 0.4179, 0.0162, 0.3092], ["S", "4e", 0.1272, 0.1254, 0.6009], ["S", "4e", 0.155, 0.6848, 0.2836]], "relaxed_in": "r²SCAN+rVV10", "before_relaxation": {"source": "a measured one from the Crystallography Open Database", "space_group": "P2_1/c", "cell": {"a": 7.101, "b": 10.649, "c": 9.202, "beta": 93.37}, "sites": [["C", "4e", 0.0379, 0.2298, 0.1182], ["C", "4e", 0.2502, 0.6662, 0.7354], ["C", "4e", 0.2814, 0.1322, 0.9918], ["C", "4e", 0.3565, 0.5955, 0.8564], ["H", "4e", 0.1438, 0.6134, 0.6969], ["H", "4e", 0.2659, 0.193, 0.912], ["H", "4e", 0.312, 0.0496, 0.9524], ["H", "4e", 0.3354, 0.6794, 0.6554], ["H", "4e", 0.3839, 0.1596, 0.0605], ["H", "4e", 0.4754, 0.0511, 0.3797], ["O", "4e", 0.1081, 0.3761, 0.5661], ["O", "4e", 0.3841, 0.6344, 0.98], ["O", "4e", 0.4185, 0.013, 0.3102], ["S", "4e", 0.1178, 0.1284, 0.5998], ["S", "4e", 0.1592, 0.685, 0.2872]]}}, "values": {"formation_energy_eV_per_atom": -0.428, "energy_above_hull_meV_per_atom": 212, "cohesive_energy_eV_per_atom": 4.4, "band_gap_eV": 3.3, "gap_is_direct": true, "least_direct_gap_eV": 3.3, "density_g_per_cm3": 1.68, "volume_Å3_per_atom": 10.97, "magnetic_order": "none", "covalent_groups_of_non_metals_per_formula_unit": {"C4H6O3S2": 1}, "dimensions_of_bonding": 0, "is_polar": false, "nearest_neighbours_Å": {"H–O": 1.01, "C–H": 1.09, "C–O": 1.23, "C–S": 1.64}, "neighbours": {"C1": "1 O at 1.33 Å and 2 S at 1.64 and 1.75 Å", "C2": "2 H at 1.09 Å (107° apart), 1 C at 1.51 Å and 1 S at 1.79 Å (C–C–S 115°)", "C3": "3 H at 1.09 Å and 1 O at 1.44 Å", "C4": "2 O at 1.23 and 1.31 Å (124° apart) and 1 C at 1.51 Å", "H1, H2, H3, H4 and H5": "1 C at 1.09 Å", "H6": "1 O at 1.01 Å, facing 1 O at 1.58 Å (O–H···O 176°)", "O1": "2 C at 1.33 and 1.44 Å (118° apart)", "O2": "1 C at 1.23 Å", "O3": "1 H at 1.01 Å and 1 C at 1.31 Å", "S1": "1 C at 1.64 Å", "S2": "2 C at 1.75 and 1.79 Å (102° apart)"}, "lowest_mixture_of_other_formulas": [{"formula": "H2O", "space_group": "R-3", "share_of_atoms": 0.6, "formation_energy_eV_per_atom": -1.067, "structure_is_from": "the Materials Project"}, {"formula": "C", "share_of_atoms": 0.267}, {"formula": "S", "share_of_atoms": 0.133}], "energy_above_that_mixture_meV_per_atom": 212}, "measured": ["Measured at 150 K: a = 7.101 Å, b = 10.649 Å, c = 9.202 Å and β = 93.37° (Xiao and Charpentier, Acta Crystallographica E, 2011; COD 2229458). The relaxed volume is 5.3% smaller. In the measured cell, the relaxed fractional coordinates put every atom but H within 0.11 Å of its measured place, and every H within 0.22 Å. A measured place of H is often rough, above all where it was found with X-rays, which hardly see H and put it too near the atom that it is bonded to.", "Measured: volume 11.58 Å³/atom (150 K, diffraction)."], "notes_on_the_results": {"notes": ["DFT reaches this structure both by itself and after a learned potential has taken the relaxation's first steps. No distortion of lower symmetry was looked for, except any that an order of spins or orbitals brings, so the crystal may be unstable against one.", "Its volume ends 5% smaller than in the measured structure from which it began. The calculation leaves out thermal and zero-point expansion.", "The strongest bonds, judged by their lengths, form separate C₄H₆O₃S₂ groups, and the shortest contact between those is H–O at 1.58 Å. Between atoms other than H it is O–O at 2.59 Å.", "The relaxed crystal is itself among the listed phases, and the Materials Project or the COD lists a sample in its space group.", "No moments survive from a start with parallel spins.", "The band gap is direct, at Γ. The conduction bands are as low at a point near k = (0.02, 0, −0.32), to within 0.01 eV. Here k is in the reciprocal axes of the conventional cell."]}, "run_times": {"relaxation_and_ground_state": ["The learned potential PET-MAD, first guess at the structure, which DFT may not use (60 atoms): 25 s on 4 vCPUs (Intel Xeon).", "r²SCAN+rVV10 single point, 2 runs (60 atoms, 16 k-points, spin-polarised): 13 to 15 s each on 16 vCPUs.", "r²SCAN+rVV10 relaxation, 4 runs (60 atoms): from 16 s (12 k-points, 10 steps) to 37 s (16 k-points, 18 steps) on 16 vCPUs, summing to 1.8 min.", "r²SCAN+rVV10 single point with band energies, 2 runs (60 atoms, 16 k-points): 11 s (bands at 16 k-points) and 26 s (bands at 69 k-points) on 16 vCPUs (AMD EPYC).", "Together these used 48 vCPU-minutes."]}}